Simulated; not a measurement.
{"formula": "CsNaGa2I8", "space_group": "R-3", "property": "electric field gradients and quadrupole couplings", "method": {"name": "r²SCAN+rVV10", "program": "dft", "known_error": "In our tests on 74 crystals, 83 quadrupole couplings of various elements lay typically 10% from the measured ones, and within 25% four times in five, though small ones can be far off."}, "notes": ["The gradients are for atoms at rest. Vzz is the tensor's principal value of largest size. A coupling is the size of eQVzz/h, for the isotope's tabulated quadrupole moment Q (Stone, IAEA, INDC(NDS)-0833, 2021). A site's number counts its element's sites in the structure's order.", "Spin–orbit coupling is left out, which can move the gradients at and beside I. In our tests it moved some heavy elements' by next to nothing, and Bi's in Bi₂Se₃ by over half.", "The remaining notes are on the crystal's structure and ground state.", "The gap of a halide in r²SCAN+rVV10 is typically 25 to 35% too narrow, by our tests.", "With spin–orbit coupling a gap in r²SCAN+rVV10 is usually too narrow, so it needn't be nearer the real one than the gap without."], "values": {"sites": {"Cs": {"Vzz_1e21_V_per_m2": -0.65, "asymmetry": 0.0, "isotope": "133Cs", "quadrupole_coupling_size_MHz": 0.054, "highest_NQR_line_MHz": 0.012}, "Na": {"Vzz_1e21_V_per_m2": -0.069, "asymmetry": 0.0, "isotope": "23Na", "quadrupole_coupling_size_MHz": 0.172, "highest_NQR_line_MHz": 0.086}, "Ga": {"Vzz_1e21_V_per_m2": -0.84, "asymmetry": 0.0, "isotope": "69Ga", "quadrupole_coupling_size_MHz": 3.49, "highest_NQR_line_MHz": 1.75}, "I1": {"Vzz_1e21_V_per_m2": 59.2, "asymmetry": 0.0, "Vzz_axis": "along c (towards a neighbouring Ga)", "isotope": "127I", "quadrupole_coupling_size_MHz": 984, "highest_NQR_line_MHz": 295}, "I2": {"Vzz_1e21_V_per_m2": 56.4, "asymmetry": 0.22, "Vzz_axis": "towards a neighbouring Ga", "isotope": "127I", "quadrupole_coupling_size_MHz": 939, "highest_NQR_line_MHz": 279}}}, "structure": {"cell": {"a": 7.347, "c": 31.378}, "sites": [["Cs", "3a", 0, 0, 0], ["Na", "3b", 0, 0, 0.5], ["Ga", "6c", 0, 0, 0.252], ["I", "6c", 0, 0, 0.3333], ["I", "18f", 0.0091, 0.3563, 0.5594]], "relaxed_in": "r²SCAN+rVV10", "starting_structure": "a calculated one from the Alexandria database"}, "ground_state": {"method": "r²SCAN+rVV10", "program": "dft", "energy_above_hull_meV_per_atom": 0, "magnetic_order": "none"}, "notes_on_the_results": {"notes": ["By Löwdin's projections, I1's p orbital along the axis of Vzz holds 1.46 electrons, and the two across it 1.87 each on average; I2's p orbital along the axis of Vzz holds 1.48 electrons, and the two across it 1.89 each on average. These counts move charge from anions to cations, so they compare only between sites with like neighbours, and to about 0.03 electron. In our tests such counts followed large changes of a gradient, but not always those of about 10%."]}, "run_times": {"this_property": ["r²SCAN+rVV10 single point with electric field gradients (12 atoms, 81 k-points): 23 s on 4 vCPUs (Intel Xeon).", "r²SCAN+rVV10 single point (12 atoms, 81 k-points): 31 s on 4 vCPUs (Intel Xeon).", "Together these used 3.6 vCPU-minutes."]}}